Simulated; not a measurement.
{"formula": "ZrZn2Sb", "space_group": "I-4m2", "property": "relaxed structure and formation energy", "method": {"name": "r²SCAN", "program": "dft", "known_error": "On compounds other than oxides and halides in our tests, it missed measured formation enthalpies by 0.06 eV per atom and volumes by 1.6% on average. Its competing phases and elements may have used any of our builds. Put on one zero, their energies agreed within 0.13 meV per atom in nine of ten, but about one magnetic run in fifty ended in another state."}, "notes": ["A learned potential took the relaxation's first steps, and DFT finished it. No distortion of lower symmetry was looked for, except any that an order of spins or orbitals brings, so the crystal may be unstable against one.", "The values with spin–orbit coupling rest on a further run, with no atom moved. All the others leave it out.", "The hull is built from a list of measured and predicted phases of these elements, in the same method. Most of those were relaxed by a learned potential and then loosely by DFT, which in a few left the potential's cell as it was.", "In our tests the cohesive energies of 22 transition metals missed by 0.4 eV per atom on average, and a compound carries its elements' errors in proportion.", "The states at the Fermi level are averaged over about 0.1 eV.", "A label such as Zn1 counts that element's sites, in the structure's order.", "The formation energy is relative to ω-Zr (lower in r²SCAN than its usual form), hcp Zn and rhombohedral Sb.", "Our list of phases has no other structure of this formula, so none was compared."], "structure": {"cell": {"a": 4.005, "c": 9.26}, "sites": [["Zr", "2a", 0, 0, 0], ["Zn", "2b", 0, 0, 0.5], ["Zn", "2c", 0, 0.5, 0.25], ["Sb", "2d", 0, 0.5, 0.75]], "relaxed_in": "r²SCAN", "before_relaxation": {"source": "a calculated one from the Alexandria database", "space_group": "I-4m2", "cell": {"a": 4.04, "c": 9.315}, "sites": [["Zr", "2a", 0, 0, 0], ["Zn", "2b", 0, 0, 0.5], ["Zn", "2c", 0, 0.5, 0.25], ["Sb", "2d", 0, 0.5, 0.75]]}}, "values": {"formation_energy_eV_per_atom": -0.35, "energy_above_hull_meV_per_atom": 86, "cohesive_energy_eV_per_atom": 3.14, "band_gap_eV": 0.0, "states_at_fermi_level_per_eV_per_atom": 0.34, "unenhanced_sommerfeld_coefficient_mJ_per_K2_per_mol_of_atoms": 0.79, "density_g_per_cm3": 7.69, "volume_Å3_per_atom": 18.56, "magnetic_order": "none", "formation_energy_with_spin_orbit_eV_per_atom": -0.349, "band_gap_with_spin_orbit_eV": 0.0, "states_at_fermi_level_with_spin_orbit_per_eV_per_atom": 0.33, "dimensions_of_bonding": 3, "is_polar": false, "nearest_neighbours_Å": {"Zn–Sb": 2.83, "Zr–Zn": 2.83}, "neighbours": {"Zr": "8 Zn (4 at 2.83 and 4 at 3.06 Å) and 4 Sb at 3.06 Å [cuboctahedron]", "Zn1": "4 Zr at 2.83 Å, 4 Zn at 3.06 Å and 4 Sb at 3.06 Å [cuboctahedron]", "Zn2": "4 Sb at 2.83 Å, 4 Zr at 3.06 Å and 4 Zn at 3.06 Å [cuboctahedron]", "Sb": "8 Zn (4 at 2.83 and 4 at 3.06 Å) and 4 Zr at 3.06 Å [cuboctahedron]"}, "lowest_mixture_of_other_formulas": [{"formula": "Zr5Zn39", "space_group": "C2/m", "share_of_atoms": 0.541, "formation_energy_eV_per_atom": -0.203, "structure_is_from": "the Materials Project"}, {"formula": "Zr4ZnSb7", "space_group": "P4bm", "share_of_atoms": 0.246, "formation_energy_eV_per_atom": -0.62, "structure_is_by_analogy": true}, {"formula": "ZrSb", "space_group": "Cmcm", "share_of_atoms": 0.213, "formation_energy_eV_per_atom": -0.814, "structure_is_from": "the Materials Project"}], "energy_above_that_mixture_meV_per_atom": 86}, "notes_on_the_results": {"notes": ["No lower state came from starting with parallel or opposed spins."]}, "run_times": {"relaxation_and_ground_state": ["The learned potential PET-MAD, first guess at the structure, which DFT may not use (4 atoms): 13 s on 4 vCPUs (AMD EPYC).", "r²SCAN single point, 7 runs: from 8 s (4 atoms, 512 k-points, light settings) to 24 s (8 atoms, 256 k-points, spin-polarised, light settings) on 4 vCPUs (Intel Xeon), summing to 95 s.", "r²SCAN single point (8 atoms, 256 k-points, spin-polarised, light settings): 16 s on 16 vCPUs (Intel Xeon).", "r²SCAN relaxation (4 atoms, 512 k-points, 5 steps): 17 s on 4 vCPUs (Intel Xeon).", "r²SCAN relaxation (4 atoms, 3,087 k-points, 5 steps): 16 s on 16 vCPUs (Intel Xeon).", "r²SCAN single point with band energies (4 atoms, 600 k-points, bands at 284 k-points): 18 s on 4 vCPUs (Intel Xeon).", "r²SCAN single point with density of states (4 atoms, 2,025 k-points): 21 s on 4 vCPUs (Intel Xeon).", "r²SCAN+SOC single point with density of states (4 atoms, 2,025 k-points): 27 s on 16 vCPUs (Intel Xeon).", "Together these used 27 vCPU-minutes."]}}